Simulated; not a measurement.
{"formula": "PrUO4", "space_group": "R-3m", "property": "refractive index and optical absorption", "method": {"name": "r²SCAN+U by independent particles, moved to HSE06's gap, without excitons, local fields, phonons or spin–orbit coupling", "program": "our DFT code", "known_error": "We have no test on magnets or with 4f electrons held in the core, and in our tests on 54 other crystals with direct gaps over 1.2 eV, it missed the refractive index measured below the gap by 3% on average."}, "notes": ["Spin–orbit coupling, which is left out, splits a partly filled f shell, and may change the gap and this spectrum markedly.", "The onsets share the error of HSE06's gap. We have no test on such magnets, and in our tests on four magnetic dioxides of actinides HSE06 missed the measured gap by 0.3 eV on average.", "The remaining notes are on the crystal's structure and ground state.", "Pr is calculated as trivalent, with its 4f electrons held in the core, so their moment and levels are left out. Its PAW file is pslibrary's, regenerated with an added f projector that was set by agreement with VASP.", "Pr's filled 4f level can really lie above the anions' bands, and narrow the gap greatly.", "The ground state's moments on uranium are the spins alone, without the orbital moments that spin–orbit coupling brings. The real moments on uranium, and their order, may be quite different, or they may vanish.", "An order of f orbitals can distort a crystal far more here than it really does.", "The ground state's band edges weren't searched for again with spin–orbit coupling, so its gap with that may be too wide. VASP's runs for spin–orbit coupling didn't start from the ground state's filling of the orbitals, and with a U they may have ended in others.", "In our tests on UO₂, CeO₂ and CeF₃, the gap in r²SCAN+U was about 1 to 3 eV too narrow (against the measured gaps in Chen and Kaltsoyannis, J. Phys. Chem. C 126, 11426, 2022; Lukens et al., Chemical Science, 2023; and Itoh et al., Journal of Luminescence, 2009).", "With spin–orbit coupling a gap in r²SCAN+U is usually too narrow, so it needn't be nearer the real one than the gap without.", "The ground state's values with spin–orbit coupling are our DFT code's without it, plus the changes that VASP finds in r²SCAN+U, since our DFT code can't add it with our PAW files that hold 4f electrons in the core.", "r²SCAN+U can choose the wrong magnetic order, or give one to a crystal that really has none."], "caution": "Some of these results are doubtful; see the notes after them.", "structure": {"cell": {"a": 3.938, "c": 18.55}, "sites": [["Pr", "3a", 0, 0, 0], ["U", "3b", 0, 0, 0.5], ["O", "6c", 0, 0, 0.1348], ["O", "6c", 0, 0, 0.385]], "relaxed_in": "r²SCAN+U (U = 1 eV on uranium)", "starting_structure": "a calculated one from the Alexandria database"}, "values": {"refractive_index_at_long_wavelengths": 2.18, "electronic_permittivity": 4.76, "refractive_index_at_589_nm": 2.25, "refractive_index_at_589_nm_by_polarisation": {"across c": 2.24, "along c": 2.26}, "birefringence_at_long_wavelengths": 0.108, "birefringence_at_589_nm": 0.124, "abbe_number": 22, "onset_of_direct_absorption_at_1_per_μm_eV": 3.01, "onset_above_band_gap_eV": 0.21, "onset_of_direct_absorption_at_10_per_μm_eV": 4.67, "direct_absorption_at_589_nm_per_μm": 0, "efficiency_of_an_ideal_solar_cell_0.5_μm_thick_by_direct_absorption_percent": 3.8}, "ground_state": {"method": "r²SCAN+U", "program": "our DFT code", "energy_above_hull_meV_per_atom": 0, "magnetic_order_without_4f_moments": "antiferromagnetic"}, "notes_on_the_results": {"notes": ["Every transition is moved up by 1.37 eV, which makes the least direct gap 2.93 eV, as in HSE06. The band gap in HSE06 is 2.79 eV, and without phonons nothing is absorbed between the two.", "The transition across r²SCAN+U's least direct gap is forbidden or nearly so: its Kane energy 2|p|²/m is under 0.01 eV. No transition at that point up to 3.0 eV higher has a mean Kane energy of 1 eV.", "Some polarisation reaches 1 per μm at 2.97 eV, and at 4.80 eV all of them do, a spread of 1.83 eV. By axis, it is first reached at 2.99 eV across c and 4.65 eV along c. In between, the strongest absorption falls back to 1.1 per μm, at 4.52 eV.", "Up to 10 eV, the mean ε₂, smoothed by 0.1 eV, has peaks of 0.51 at 3.2 eV, 0.63 at 4.0 eV, 4.1 at 6.0 eV and 4.3 at 8.9 eV.", "Sunlight (AM1.5G) offers 3.2 mA/cm² above the band gap of 2.79 eV, of which a film 500 nm thick on a mirror, with no reflection at its front, absorbs 1.7 by direct transitions. With only the radiative loss of a perfect absorber with that gap, a film's efficiency would be 3.8%.", "In a magnet one shift for all transitions is crude, and those within an ion's own shell, which colour many such crystals, are missing. Its magnetic order, with its orbitals, has less symmetry than the given structure, and so adds to any difference between polarisations. Domains, or warmth, would average that part out. With uranium, spin–orbit coupling could lower the edge by anything from almost nothing to about 1.2 eV, and no value from this spectrum is corrected for that. If p, d or f levels of uranium form a band edge, spin–orbit coupling mixes them, which can brighten a weak or forbidden transition, though not one that parity forbids, and can shrink the spread between polarisations. The 4f electrons of Pr are held in the core, so every transition from or to them is missing, and the real crystal can absorb light below these onsets. r²SCAN+U misplaces the f levels of uranium, so the transitions from or to them are unreliable.", "The order of its spins splits polarisations that the given structure makes alike, so the spread of the onsets is unsure, and the birefringence may owe something to that order.", "The remaining notes are on the crystal's structure and ground state.", "Learned potentials relaxed some other structures of this formula and put them higher, and DFT didn't calculate them, so one may still be lower.", "An order of the f orbitals strains the crystal by up to 2.1% and shifts atoms by up to 0.03 Å, which is averaged out in the structure that is given."]}, "run_times": {"this_property": ["Our DFT code, HSE06 single point with band energies, 2 runs (12 atoms, 48 k-points, bands at 1 k-point, spin-polarised): 3.7 to 4.4 min each on 16 vCPUs (Intel Xeon).", "Our DFT code, PBEsol+U single point, 2 runs (12 atoms, 16 k-points, spin-polarised): 17 s to 1.9 min each on 4 vCPUs (Intel Xeon).", "Our DFT code, PBEsol+U search for the lowest filling of the orbitals (12 atoms, 16 k-points, spin-polarised, light settings): 43 s on 4 vCPUs (Intel Xeon).", "Our DFT code, r²SCAN+U single point with independent-particle optics, 2 runs (12 atoms, 256 k-points, spin-polarised): 66 s (1 k-point for the optics, 52 empty bands) and 14 min (71 empty bands, k·p interpolation between the k-points) on 16 vCPUs (Intel Xeon).", "Together these used 6.4 vCPU-hours."]}}